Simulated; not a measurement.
{"formula": "BaNiS2", "space_group": "P4/nmm", "property": "surface energy and work function", "of": {"face": "(0 0 1)", "termination": "S, with Ba at 0.34 Å beneath it as cut"}, "method": {"name": "r²SCAN on a slab", "program": "dft", "known_error": "In our r²SCAN tests on four faces of Fe and Ni, work functions were 0.25 to 1.0 eV too low, and Fe's mean surface energy matched measurement; other magnets' are untested."}, "notes": ["The slab was started in the crystal's magnetic order, and no other was tried at the face.", "The surface stress is rough: in our test on one face of a metal, it went from 0.8 to 1.9 N/m with the mesh and the thickness.", "The moments are sizes, for each element's outermost atoms, however deep those lie. Each is within a sphere whose radius is about 0.4 of its atom's shortest bond, so a change in that bond at the face changes the value by that alone.", "The cut breaks 9.9 Ba–S (3.14 Å) bonds per nm², for the two new faces together.", "The slab is bare and stoichiometric. A learned potential (PET-OMat) chose its cut and starting positions, from which r²SCAN relaxed it. A reconstruction may have been missed, and no other thickness was tried.", "The remaining notes are on the crystal's structure and ground state.", "Without a U, r²SCAN can turn an insulating sulfide or selenide with moments into a metal, as r²SCAN did GaV₄S₈ in our tests, though most such metals had no gap in HSE06 either.", "r²SCAN can give a metal moments that are too large, or that the real one lacks, and can choose the wrong order."], "caution": "Some of these results are doubtful; see the notes after them.", "structure": {"origin_choice": 2, "cell": {"a": 4.489, "c": 8.887}, "sites": [["Ba", "2c", 0.25, 0.25, 0.3044], ["Ni", "2c", 0.25, 0.25, 0.9168], ["S", "2a", 0.75, 0.25, 0], ["S", "2c", 0.25, 0.25, 0.6579]], "relaxed_in": "r²SCAN", "starting_structure": "a measured one from the Crystallography Open Database", "slab": {"atoms": 32, "thickness_A": 17.8, "surface_cell": {"a": 6.33, "b": 6.37, "gamma": 90.0}}}, "values": {"surface_energy_J_per_m2": 0.33, "work_function_eV": 3.98, "tensile_surface_stress_averaged_over_directions_N_per_m": 0.9, "outer_atoms_move_out_from_slab_middle_A": {"S": 0.01}, "moment_within_spheres_of_topmost_atoms_μB": {"Ni": 1.09}, "their_moment_within_spheres_in_the_crystal_μB": {"Ni": 1.09}}, "ground_state": {"method": "r²SCAN", "program": "dft", "energy_above_hull_meV_per_atom": 22, "magnetic_order": "antiferromagnetic"}, "notes_on_the_results": {"notes": ["The atoms of so soft a crystal can stay where the learned potential left them, with forces under the limit, so the outer atoms' moves are unsure.", "The remaining notes are on the crystal's structure and ground state.", "In its magnetic order, a distortion strains the crystal by up to 0.3%, which is averaged out in the structure that is given."]}, "run_times": {"this_property": ["The learned potential PET-OMat, first guess at the structure, which DFT may not use (16 atoms): 12 s on 4 vCPUs (AMD EPYC).", "The learned potential PET-OMat, screening and relaxations of candidate slabs, 4 runs: from 54 s (at most 96 atoms, 1 face) to 2.7 min (at most 96 atoms, 12 faces) on 16 vCPUs, summing to 6.2 min.", "r²SCAN relaxation in a fixed cell, 4 runs (spin-polarised, cell with vacuum): from 52 s (32 atoms, 36 k-points, 3 steps) to 9.6 min (32 atoms, 30 k-points, 6 steps) on 16 vCPUs (Intel Xeon), summing to 24 min.", "r²SCAN single point, 6 runs (spin-polarised): from 28 s (16 atoms, 648 k-points) to 5.2 min (32 atoms, 63 k-points, cell with vacuum) on 16 vCPUs, summing to 12 min.", "Together these used 11 vCPU-hours.", "These runs were for 3 cuts of its faces together."]}}